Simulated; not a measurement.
{"formula": "Cu2IrO5", "space_group": "C2/c", "property": "effective masses", "method": {"name": "HSE06 without spin–orbit coupling or phonons, as the bare bands' conductivity masses, averaged over each edge's carriers at 300 K", "program": "dft"}, "notes": ["Holes at 300 K, from the DFT code's levels in HSE06, without spin–orbit coupling, which isn't set up here for magnets. The sums are on a k-mesh of 800 points, which is filled where there are carriers. HSE06's levels were found at 507 distinct points, and give a gap of 0.44 eV.", "Spin–orbit coupling on its heavy atoms can change the masses markedly.", "The remaining notes are on the crystal's structure and ground state.", "r²SCAN binds monovalent Cu in oxides too weakly against divalent Cu and the metal, by about 0.1 eV for each Cu atom in our test against measurement. So it makes Cu₂O unstable against CuO and Cu, though the real one is stable.", "Without a U, r²SCAN can turn an insulating oxide or halide with moments into a metal.", "r²SCAN can give a metal moments that are too large, or that the real one lacks, and can choose the wrong order."], "caution": "Some of these results are doubtful; see the notes after them.", "structure": {"cell": {"a": 9.669, "b": 5.281, "c": 6.977, "beta": 111.84}, "sites": [["Cu", "8f", 0.1281, 0.4767, 0.2183], ["Ir", "4a", 0, 0, 0], ["O", "4e", 0, 0.8306, 0.25], ["O", "8f", 0.0781, 0.3366, 0.4507], ["O", "8f", 0.1899, 0.1389, 0.1454]], "relaxed_in": "r²SCAN", "starting_structure": "a calculated one from the Alexandria database"}, "values": {"electron_mass_mₑ": 1.6, "electron_mass_in_the_lightest_direction_mₑ": 1.3, "electron_mass_in_the_heaviest_direction_mₑ": 2.9, "electron_density_of_states_mass_mₑ": 1.8, "effective_density_of_conduction_states_at_300_K_per_cm3": 5.9e+19, "hole_mass_mₑ": 1.9, "hole_mass_in_the_lightest_direction_mₑ": 1.4, "hole_mass_in_the_heaviest_direction_mₑ": 5.9, "hole_density_of_states_mass_mₑ": 3.7, "effective_density_of_valence_states_at_300_K_per_cm3": 1.8e+20}, "ground_state": {"method": "r²SCAN", "program": "dft", "energy_above_hull_meV_per_atom": 70, "magnetic_order": "antiferromagnetic"}, "notes_on_the_results": {"notes": ["Electrons at 300 K, from the DFT code's levels in HSE06, without spin–orbit coupling, which isn't set up here for magnets. The sums are on a k-mesh of 800 points, which is filled where there are carriers. HSE06's levels were found at 373 distinct points, and give a gap of 0.45 eV.", "Over all their valleys, the conductivity mass is 1.28 mₑ along b, 1.42 at 9° from c and 2.92 at 9° from the normal to the bc plane, with a harmonic mean of 1.64. The density-of-states mass is 1.77 mₑ, and so the complexity factor is 1.1, which is that mass over the conductivity mass's harmonic mean in all three directions, both unrounded, to the power 3/2. Among the calculated states within 0.1 eV of the edge, the next band of its spin lies at least 0.41 eV higher at the same wavevector.", "The magnetic cell is twice as large as the crystal's primitive cell. That folds the bands, so the next band can be the same one, brought from another wavevector.", "In these bands the largest site moment is 0.93 μB, against r²SCAN's 0.67 μB. The masses are averaged over any magnetic domains, with the moments held in their order, which a real crystal may have lost at 300 K.", "Over all their valleys, the conductivity mass is 1.40 mₑ at 2° from c, 1.52 along b and 5.85 at 2° from the normal to the bc plane, with a harmonic mean of 1.95. The density-of-states mass is 3.69 mₑ, and so the complexity factor is 2.6, which is that mass over the conductivity mass's harmonic mean in all three directions, both unrounded, to the power 3/2. Among the calculated states within 0.1 eV of the edge, the next band of its spin lies at least 0.13 eV lower at the same wavevector.", "HSE06 can hold up moments and open a false gap in a compound of a 4d or 5d metal that is really a metal, as many ruthenates and molybdates are.", "The remaining notes are on the crystal's structure and ground state.", "In its magnetic order, a distortion strains the crystal by up to 1.0% and shifts atoms by up to 0.05 Å, which is averaged out in the structure that is given."], "on_the_method": {"known_error": "We have no test on magnets or on so narrow a gap, and in our tests on 15 crystals without moments and with gaps over 1 eV, HSE06's electron masses were typically 10% from the measured ones, while holes' are less sure."}}, "run_times": {"this_property": ["HSE06 single point with band energies, 119 runs (32 atoms, 60 k-points, spin-polarised): from 2.0 min to 3.4 min (both of those: bands at 8 k-points) on 32 vCPUs (AMD EPYC), summing to 5.6 h.", "PBEsol+U single point, 2 runs (32 atoms, 8 k-points, spin-polarised): 16 s each on 4 vCPUs (AMD EPYC).", "PBEsol+U search for the lowest filling of the orbitals (32 atoms, 8 k-points, spin-polarised, light settings): 67 s on 4 vCPUs (AMD EPYC).", "HSE06 single point with band energies (32 atoms, 60 k-points, bands at 11 k-points, spin-polarised): 30 min on 32 vCPUs (AMD EPYC).", "Together these used 196 vCPU-hours."]}}